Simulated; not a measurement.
{"material": "amorphous SiO₂/largely crystalline HfO₂ with an oxide layer of 50% B and 50% Sr", "family": "dipole layers between amorphous silica and largely crystalline hafnia", "design": {"dopant": "B", "codopant": "Sr", "share": 50}, "added_cations_1e14_per_cm2": {"B": 3.63, "Sr": 3.63}, "method": "Learned potentials made this structure. NEP89 quenched the two films, and PET-MAD relaxed them, and then, with every mass set to 25 u, melted the middle of the stack at 5000 K, held it at 3200 K for 4.5 ps, cooled it to 1400 K in 9 ps and then to 100 K, and relaxed it. r²SCAN at 500 eV (PAW, Γ point, dipole correction) then relaxed it for up to 12 steps, towards 0.12 eV/Å. Atoms tagged 0 stayed where the potentials put them, and those tagged 2 moved as one body. The undoped stacks' and crystalline oxides' values were calculated beforehand in the DFT code, with the same PAW files. A threshold shift is the vacuum step of a blank, which is the same stack with a layer of HfO₂, less this stack's.", "check_against_measurements": "This method missed its check: for six elements, differences between mean shifts were 0.32 V off, where 0.25 was allowed and predicting no change gives 0.44. That supports a large change's direction, and not its size. The other quantities are unchecked. No measured shift was compared for B. Measured with Sr alone, in other stacks: the most negative of five caps of unknown dose (Kirsch et al., Applied Physics Letters, 2008), whose shifts were 0.25 to 0.6 V in size (Sivasubramani et al., VLSI Symposium 2007).", "limits": "There is no silicon channel, gate metal or fixed charge, and the layer was put at the interface by hand. The potentials have no explicit long-range electrostatics. PET-MAD's energies favour large dipoles more than r²SCAN's do, so it probably exaggerates differences between layers. The slab's free faces can set its gap. The melt's height is fixed by an assumed volume for each oxide, which the added thickness mostly repeats.", "note": "This is one small glass. Its step scatters from glass to glass by 0.6 to 1.2 V, depending on the layer, so only the mean of many is a prediction. A state's shares are as the DFT code divides it among the atoms, and another division would give other shares.", "zero_of_the_shifts": "The blank only adds HfO₂ to HfO₂, which should shift nothing, yet its vacuum step lies 0.26 ± 0.05 V from that of the stack with no layer, for an unknown cause. So the zero of these shifts is unsure by about that much, and those from the blank were mostly more negative than the measured ones.", "threshold_shift_of_all_cells_V": {"mean": -0.779, "standard_error": 0.09, "cells": 127, "mean_from_the_stack_with_no_layer": -0.516}, "r2SCAN": {"vacuum_step_hafnia_less_silica_eV": -1.216, "slab_gap_eV": 3.738, "highest_filled_state_shares": {"O": 0.92, "Si": 0.01, "Hf": 0.0, "B": 0.02, "Sr": 0.05}, "lowest_empty_state_shares": {"O": 0.39, "Si": 0.0, "Hf": 0.61, "B": 0.0, "Sr": 0.0}, "threshold_shift_V": -0.444, "largest_force_left_eV_per_angstrom": 0.509, "dopants": {"B": {"effective_coordination_number": 3.2, "oxygen_bond_angstrom": 1.407, "share_of_its_oxygens_on_Si": 0.17, "share_of_its_oxygens_on_Hf": 0.5}, "Sr": {"effective_coordination_number": 5.33, "oxygen_bond_angstrom": 2.523, "share_of_its_oxygens_on_Si": 0.32, "share_of_its_oxygens_on_Hf": 0.53}}, "Si_O_Si_bridges": 46, "oxygens_on_one_Si": 4, "O_O_bonds": 0}, "structure_from_the_learned_potentials": {"cell_angstrom": [10.5, 10.5, 29.0], "elements": "O O O O O O Si O O O O Si O Si O O O O O O Si Si O O O Si O O Si Si O O Si O O O Si Si O O O Si O Si O Si O O O O O Si Si Si O O Si Si O Si O Si O Si O O O Si O O O Si O Hf Hf O O Hf O Hf Hf O O Hf O O Hf O O O O O Hf Hf Hf O O O O O O Hf O Hf O O O Hf O Hf O Hf Hf Hf O O Hf O O O O O O Hf O O O O O O O O Hf O O O Hf Hf O O Hf Hf O O O B B O Sr B O O O Sr O O B Sr O O Sr O", "tags": "011100101001001010101011100101000010110010110100011001110010010011011101122211221122222221111111222122221222111221111121211112221121122121222111111111111111111111", "positions_angstrom": [[5.513, 0.102, 5.567], [9.831, 0.599, 9.856], [10.448, 6.383, 12.03], [6.013, 6.95, 10.509], [1.048, 9.253, 6.33], [4.401, 6.578, 8.455], [4.319, 3.39, 9.658], [0.268, 1.223, 5.526], [4.875, 1.145, 14.981], [9.171, 1.807, 7.512], [7.974, 6.078, 5.397], [5.122, 2.024, 13.704], [6.774, 4.021, 6.376], [9.333, 6.546, 8.139], [5.495, 0.96, 12.493], [2.059, 8.61, 8.644], [10.066, 8.685, 10.712], [5.366, 3.629, 8.457], [9.207, 6.478, 9.735], [2.837, 3.448, 9.017], [5.085, 7.712, 9.42], [8.251, 4.642, 6.176], [4.213, 4.335, 11.021], [8.098, 7.527, 11.984], [7.091, 2.591, 11.187], [6.03, 10.327, 8.581], [4.247, 4.987, 6.413], [6.477, 0.196, 10.084], [10.263, 1.562, 8.664], [2.444, 8.75, 10.202], [8.074, 7.434, 7.584], [4.642, 2.486, 6.158], [9.298, 1.867, 5.892], [9.106, 3.44, 5.454], [10.102, 0.228, 12.44], [2.879, 0.58, 6.066], [5.979, 1.416, 11.03], [1.422, 6.046, 11.478], [4.71, 0.629, 8.04], [7.489, 8.835, 5.471], [3.728, 2.923, 13.335], [4.408, 0.924, 6.45], [2.162, 7.459, 11.21], [3.121, 3.823, 12.16], [7.22, 0.104, 7.527], [7.4, 3.517, 12.514], [5.75, 8.758, 8.344], [9.016, 5.047, 7.565], [2.831, 7.26, 6.51], [1.92, 3.026, 11.392], [1.706, 10.046, 10.81], [1.318, 0.357, 6.446], [1.547, 7.996, 7.236], [1.515, 3.611, 9.922], [2.364, 5.261, 12.608], [1.308, 5.212, 10.116], [7.268, 7.373, 6.151], [4.265, 6.544, 6.833], [7.233, 5.086, 12.073], [5.257, 3.793, 6.845], [1.049, 0.831, 7.983], [6.724, 6.624, 11.95], [5.643, 7.14, 6.191], [7.098, 10.354, 5.915], [4.641, 1.961, 10.31], [4.068, 8.701, 10.253], [0.276, 7.023, 7.519], [0.048, 10.23, 11.043], [8.883, 3.148, 13.084], [0.21, 2.993, 9.276], [8.124, 0.929, 5.254], [9.439, 7.282, 11.109], [2.117, 4.656, 20.092], [0.42, 1.896, 23.316], [0.42, 7.151, 23.314], [5.672, 3.05, 23.737], [1.885, 8.258, 16.371], [5.541, 3.383, 18.235], [9.174, 8.301, 23.739], [9.171, 9.736, 22.21], [0.524, 0.854, 19.699], [7.804, 2.322, 18.592], [2.165, 8.299, 23.74], [7.42, 7.153, 23.319], [7.419, 0.647, 21.729], [3.919, 0.647, 21.727], [2.17, 4.486, 22.217], [5.67, 8.301, 23.746], [9.17, 5.859, 23.687], [5.673, 4.665, 20.109], [3.812, 4.591, 18.065], [3.71, 9.854, 17.94], [9.321, 9.224, 17.869], [2.047, 8.737, 18.343], [7.21, 0.661, 19.609], [9.174, 5.188, 19.977], [7.423, 3.373, 21.922], [3.92, 5.898, 21.732], [0.423, 5.89, 21.734], [8.143, 1.309, 14.423], [0.422, 3.364, 21.925], [3.919, 7.149, 23.318], [5.667, 0.609, 23.684], [2.169, 9.734, 22.209], [10.419, 2.056, 14.637], [0.42, 8.614, 21.916], [2.173, 5.857, 23.689], [5.672, 4.49, 22.213], [5.411, 7.063, 19.115], [3.916, 0.699, 19.486], [7.411, 10.378, 17.654], [5.67, 9.738, 22.215], [9.174, 4.488, 22.216], [7.236, 6.253, 19.527], [0.116, 7.866, 18.852], [7.985, 7.805, 18.539], [2.016, 3.309, 18.307], [5.649, 9.946, 20.06], [2.168, 3.046, 23.745], [5.562, 1.926, 19.656], [3.92, 3.372, 21.928], [9.207, 3.057, 16.416], [2.452, 7.1, 19.402], [3.975, 5.822, 19.639], [2.257, 1.927, 19.794], [9.169, 0.606, 23.683], [3.921, 8.621, 21.93], [0.419, 0.64, 21.731], [4.796, 7.722, 15.222], [0.707, 10.216, 18.08], [7.419, 5.9, 21.735], [7.063, 8.288, 14.885], [7.707, 1.561, 16.382], [9.17, 3.049, 23.742], [5.668, 5.859, 23.687], [9.973, 8.419, 16.181], [7.42, 1.903, 23.312], [0.574, 6.073, 19.593], [7.419, 8.621, 21.928], [2.169, 0.604, 23.681], [3.919, 1.899, 23.313], [9.11, 3.871, 18.235], [2.198, 9.916, 20.132], [9.142, 10.288, 19.905], [0.843, 8.358, 14.25], [5.931, 7.736, 14.47], [10.326, 2.001, 16.095], [3.765, 2.108, 17.864], [9.028, 9.371, 14.004], [9.199, 2.128, 13.988], [10.431, 2.642, 19.159], [6.237, 2.868, 16.528], [5.753, 7.113, 13.152], [2.82, 0.759, 15.96], [1.113, 2.331, 16.74], [7.291, 4.901, 18.087], [0.731, 8.315, 15.582], [3.006, 7.44, 13.844], [6.248, 3.209, 13.616], [9.626, 0.764, 16.581], [5.817, 8.542, 17.229], [0.502, 4.892, 17.993]]}, "structure_after_r2SCAN": {"cell_angstrom": [10.5, 10.5, 29.0], "elements": "O O O O O O Si O O O O Si O Si O O O O O O Si Si O O O Si O O Si Si O O Si O O O Si Si O O O Si O Si O Si O O O O O Si Si Si O O Si Si O Si O Si O Si O O O Si O O O Si O Hf Hf O O Hf O Hf Hf O O Hf O O Hf O O O O O Hf Hf Hf O O O O O O Hf O Hf O O O Hf O Hf O Hf Hf Hf O O Hf O O O O O O Hf O O O O O O O O Hf O O O Hf Hf O O Hf Hf O O O B B O Sr B O O O Sr O O B Sr O O Sr O", "tags": "011100101001001010101011100101000010110010110100011001110010010011011101122211221122222221111111222122221222111221111121211112221121122121222111111111111111111111", "positions_angstrom": [[5.513, 0.102, 5.567], [9.832, 0.574, 9.845], [10.434, 6.372, 12.045], [6.009, 7.027, 10.467], [1.048, 9.253, 6.33], [4.401, 6.578, 8.455], [4.314, 3.384, 9.649], [0.268, 1.223, 5.526], [5.17, 1.554, 15.105], [9.171, 1.807, 7.512], [7.974, 6.078, 5.397], [5.192, 2.203, 13.659], [6.774, 4.021, 6.376], [9.333, 6.546, 8.139], [5.486, 1.051, 12.522], [2.059, 8.61, 8.644], [9.997, 8.84, 11.089], [5.366, 3.629, 8.457], [9.289, 6.665, 9.738], [2.837, 3.448, 9.017], [5.051, 7.741, 9.405], [8.251, 4.642, 6.176], [4.245, 4.333, 11.017], [8.045, 7.548, 12.003], [7.042, 2.589, 11.063], [6.03, 10.327, 8.581], [4.247, 4.987, 6.413], [6.442, 0.172, 10.108], [10.263, 1.562, 8.664], [2.429, 8.801, 10.201], [8.074, 7.434, 7.584], [4.642, 2.486, 6.158], [9.298, 1.867, 5.892], [9.106, 3.44, 5.454], [10.274, 0.604, 12.474], [2.879, 0.58, 6.066], [5.925, 1.416, 11.005], [1.406, 6.095, 11.454], [4.71, 0.629, 8.04], [7.489, 8.835, 5.471], [3.704, 2.993, 13.364], [4.408, 0.924, 6.45], [2.071, 7.528, 11.179], [3.121, 3.905, 12.143], [7.22, 0.104, 7.527], [7.399, 3.629, 12.277], [5.75, 8.758, 8.344], [9.016, 5.047, 7.565], [2.831, 7.26, 6.51], [1.931, 3.078, 11.402], [1.714, 10.12, 10.787], [1.318, 0.357, 6.446], [1.547, 7.996, 7.236], [1.512, 3.632, 9.917], [2.368, 5.328, 12.592], [1.312, 5.233, 10.105], [7.268, 7.373, 6.151], [4.265, 6.544, 6.833], [7.192, 5.145, 11.796], [5.257, 3.793, 6.845], [1.049, 0.831, 7.983], [6.662, 6.673, 11.91], [5.643, 7.14, 6.191], [7.098, 10.354, 5.915], [4.578, 1.943, 10.306], [4.046, 8.731, 10.234], [0.276, 7.023, 7.519], [0.099, 10.38, 11.132], [8.901, 3.353, 12.804], [0.208, 2.989, 9.293], [8.124, 0.929, 5.254], [9.434, 7.358, 11.195], [1.746, 5.804, 19.685], [0.041, 3.084, 22.906], [0.042, 8.339, 22.904], [5.294, 4.237, 23.328], [1.477, 9.149, 16.028], [5.232, 4.521, 17.811], [8.796, 9.489, 23.329], [8.793, 10.924, 21.8], [0.11, 2.031, 19.254], [7.327, 3.491, 18.134], [1.787, 9.487, 23.33], [7.041, 8.34, 22.909], [7.041, 1.835, 21.32], [3.541, 1.835, 21.318], [1.792, 5.673, 21.808], [5.292, 9.488, 23.337], [8.792, 7.046, 23.278], [5.301, 5.833, 19.688], [3.445, 5.764, 17.63], [3.32, 10.982, 17.507], [8.942, 10.372, 17.539], [1.69, 9.86, 17.961], [6.81, 1.82, 19.212], [8.78, 6.343, 19.528], [7.045, 4.561, 21.513], [3.542, 7.086, 21.322], [0.045, 7.078, 21.325], [8.107, 1.691, 14.301], [0.043, 4.552, 21.515], [3.541, 8.337, 22.909], [5.289, 1.797, 23.274], [1.791, 10.922, 21.799], [10.314, 2.598, 14.604], [0.042, 9.802, 21.506], [1.794, 7.045, 23.279], [5.293, 5.678, 21.803], [5.028, 8.208, 18.617], [3.53, 1.831, 19.079], [6.976, 11.452, 17.331], [5.291, 10.925, 21.805], [8.796, 5.675, 21.806], [6.863, 7.391, 19.078], [-0.259, 8.998, 18.475], [7.607, 8.921, 18.119], [1.71, 4.488, 17.988], [5.25, 11.126, 19.676], [1.79, 4.234, 23.336], [5.166, 3.086, 19.252], [3.542, 4.56, 21.518], [8.877, 4.058, 15.946], [2.064, 8.233, 19.042], [3.627, 6.997, 19.219], [1.863, 3.075, 19.419], [8.791, 1.794, 23.273], [3.543, 9.808, 21.52], [0.041, 1.828, 21.321], [4.441, 7.985, 14.933], [0.402, 11.315, 17.683], [7.041, 7.087, 21.325], [6.66, 8.727, 14.607], [7.255, 2.536, 15.993], [8.792, 4.236, 23.333], [5.29, 7.046, 23.277], [9.601, 9.643, 15.823], [7.042, 3.091, 22.902], [0.174, 7.211, 19.186], [7.041, 9.809, 21.518], [1.79, 1.792, 23.271], [3.541, 3.087, 22.904], [8.744, 4.974, 17.758], [1.841, 11.066, 19.729], [8.769, 11.421, 19.534], [0.216, 8.426, 14.139], [5.622, 7.956, 14.252], [9.983, 2.977, 15.97], [3.395, 3.261, 17.466], [8.575, 9.711, 13.573], [9.177, 2.447, 13.835], [9.921, 3.821, 18.895], [5.844, 3.941, 16.091], [5.691, 7.057, 13.119], [2.512, 1.942, 15.585], [0.748, 3.419, 16.579], [6.932, 6.032, 17.635], [0.26, 9.069, 15.318], [2.326, 7.417, 14.34], [6.267, 3.401, 13.437], [9.166, 1.96, 16.69], [5.416, 9.627, 16.577], [0.144, 6.021, 17.566]]}, "run_times": ["melt and quench of 2 cells with the learned potential PET-MAD, 64 runs (162 atoms): 2,868 to 6,389 s each on 4 vCPUs (AMD EPYC).", "r²SCAN relaxation, 128 runs (162 atoms): 114 to 1,656 s each on 16 vCPUs (AMD EPYC, Intel Xeon).", "HSE06 single point, 4 runs (162 atoms): 556 to 766 s each on 16 vCPUs (AMD EPYC, Intel Xeon)."]}